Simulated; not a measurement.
{"property": "formation energy and charge levels of a defect in a 2D semiconductor or insulator", "host": "monolayer WSe₂ (2H) under 2% biaxial tension", "formula": "WSe2", "defect": "Mo on a site of W", "symbol": "Mo_W", "series": ["Atoms on a site of W, in monolayer WSe₂ under 2% biaxial tension, with what is put in changing", "Mo_W in monolayer WSe₂, with the biaxial strain changing"], "method": "Plane-wave PAW DFT in our DFT code, on a free-standing monolayer that repeats only in its plane, with no symmetry and no vibrations. r²SCAN+rVV10 made 50 rough relaxations in a cell of 48 sites at one k-point, from different sites, remade bonds, random moves and net spins, and from the lowest neutral shapes among 120 relaxations in the learned potential PET-MAD and in another. r²SCAN+rVV10 relaxed the lowest few at each charge in the main cell of 108 sites at Γ, and HSE06, which has no dispersion here, relaxed the lowest few of those, and each charge's shape at the next. r²SCAN+rVV10 also tried HSE06's lowest. rev-vdW-DF2 relaxed only r²SCAN+rVV10's lowest, or failing that HSE06's. Each of these three functionals has its own lattice, which is strained and held. Forces were brought under 0.025 eV/Å. The charges from −2 to +2 were tried. The screened hybrid is a single point on HSE06's structure. It is r²SCAN with a share of exact exchange that follows the sheet's calculated screening, from 6% at short range to 100% at long range. Spin–orbit coupling is only in the values that name it, which are single points with any moment along the normal. Each listed charge's lowest state in the main cell was tested by our DFT code's search for lower electronic states. A charged cell is corrected to a lone defect by our own form of the dielectric-slab correction (after Komsa and others, Phys. Rev. X 4, 031044), with r²SCAN+rVV10's static polarisabilities and the far atoms' potentials.", "lab_check_and_known_error": "This kind missed its lab check for levels, sites and ionisation energies, and passed it for the type of doping. The levels were measured by tunnelling in Mo and W dichalcogenides on substrates, while these sheets are free, and are themselves uncertain by 0.1 to 0.35 eV. With spin–orbit shifts added, HSE06's one-electron levels missed 21 measured depths by 0.30 eV on average (14% of the gap, against a mark of 10%), mostly by being shallower, and ordered 87% of clearly different pairs rightly. Its charge transition levels missed 12 by 0.29 eV (15%), the screened hybrid's by 0.27 (14%), and both ordered only 55% rightly. HSE06 had the measured type of doping in 24 of 26 cases, and the site, shape or spin in 10 of 14, some of them measured on thicker crystals, and two hosts' ionisation energies missed by 3% on average. Before doubtful measurements were set aside those were 25 of 29, 10 of 15 and, for three hosts, 6%. No formation energy was checked against a measurement. In r²SCAN+rVV10, and mostly in Mo and W dichalcogenides, a cell about twice as large moved formation energies and levels by 0.02 eV on average (under 1% of the mean energy or gap), though a shallow carrier's can move by 0.2. In that functional VASP repeated 49 formation energies to 0.02 eV on average (0.7% of their mean size), and 99 levels to under 0.01 eV (0.3% of the gap). In 59 cases from across this kind, a search with three times the starts found an HSE06 state that was over 0.1 eV lower (4% of a typical gap) at 10 of 195 charges, by up to 0.85 eV, though at none in a Mo or W dichalcogenide.", "definitions": "A defect counts as named while its guests stay near their sites and no other atom leaves its own by most of a bond. Other defects of the same atoms, such as swaps, weren't searched in full. Charge transition levels are thermodynamic, between the lowest shapes and spins found at each charge, and include the weakly screened energy of charging a sheet in vacuum. Of the band gaps, only the screened hybrid's and G₀W₀'s have that energy too, so a level just beyond another method's edge (a negative depth) can be inside a free sheet's gap. The screened hybrid's depths can be a few tenths of an eV too large, as its gap is mostly wider than G₀W₀'s and lacks spin–orbit coupling. A substrate or a dielectric would narrow the gap, and make donors and acceptors shallower. A carrier spreads over the cell if its mean weight on the outer half of the atoms is over 60% of that on all. A charge that is only such a carrier isn't counted, and a method that doesn't hold a charge has no value for its levels. A defect that is positive at mid-gap acts as a donor, and one that is negative as an acceptor, while a neutral one may still be a deep trap. There two charges are given where a level lies within 0.1 eV, and a neutral defect's spread carrier counts as given up. The screening length is 2π times the in-plane polarisability. One-electron levels are Kohn–Sham eigenvalues above that method's valence band, aligned by the far atoms with no charge correction. They're among the ten bands on either side of the last filled one, less those that spread over the cell. Without spin or spin–orbit coupling each holds two electrons. HSE06's solid reservoirs have r²SCAN+rVV10's cells, which are scaled to its own minimum unless they hold layers, chains or molecules. In a limit that is rich in one of the host's elements, the monolayer sets the other's, and no further compound is considered. A method in which the monolayer is unstable against its elements has no such limits. Heights count from the bent sheet, and nearest atoms are in Å from the defect's middle, with z along the normal. Moments are Hirshfeld's. A small v is a vacancy.", "notes": ["At the charge +2, r²SCAN+rVV10 didn't hold a further hole at the defect.", "At the charge +1, r²SCAN+rVV10 didn't hold a further hole at the defect.", "At the charge -1, r²SCAN+rVV10 didn't hold a further electron at the defect.", "At the charge -2, r²SCAN+rVV10 didn't hold a further electron at the defect."], "host_values": {"lattice_constants_Å": {"HSE06": [3.353], "r²SCAN+rVV10": [3.365], "rev-vdW-DF2": [3.37]}, "bonds_in_HSE06_Å": {"W–Se": [2.54]}, "band_gap_eV": {"HSE06": 1.79, "screened hybrid": 2.29, "r²SCAN+rVV10": 1.46, "rev-vdW-DF2": 1.37, "r²SCAN+rVV10 with spin–orbit coupling": 1.17}, "valence_band_from_the_vacuum_eV": {"HSE06": -5.56, "screened hybrid": -5.84, "r²SCAN+rVV10": -5.44, "rev-vdW-DF2": -5.41, "r²SCAN+rVV10 with spin–orbit coupling": -5.17}, "static_screening_length_in_r²SCAN+rVV10_Å": 45.5, "formation_energy_eV_per_formula_unit": {"HSE06": -1.91, "r²SCAN+rVV10": -1.59, "rev-vdW-DF2": -1.45}}, "formation_energy_when_neutral_eV": {"from bcc Mo and bcc W": {"HSE06": -0.38, "r²SCAN+rVV10": -0.45, "rev-vdW-DF2": -0.39}, "on the two limits": "They are lower bounds, since a guest's own compounds with the host's elements may form first, which can raise them by several eV.", "W-rich, with Mo from bcc Mo": {"HSE06": -0.38, "r²SCAN+rVV10": -0.45, "rev-vdW-DF2": -0.39}, "Se-rich, with Mo from bcc Mo": {"HSE06": -2.29, "r²SCAN+rVV10": -2.04, "rev-vdW-DF2": -1.84}}, "charge_with_the_Fermi_level_at_mid_gap": {"HSE06": "0", "screened hybrid": "0", "r²SCAN+rVV10": "0", "rev-vdW-DF2": "0"}, "charges_stable_within_the_gap": {"HSE06": [0], "screened hybrid": [0]}, "charge_transition_levels": [], "agreement_of_the_methods": "HSE06, r²SCAN+rVV10 and rev-vdW-DF2 agree on the sign of the formation energy from the elements, and span 0.07 eV, or 16% of the largest. HSE06, screened hybrid, r²SCAN+rVV10 and rev-vdW-DF2 agree on its charge at mid-gap.", "states": [{"charge": 0, "method": "HSE06", "net_spin_μB": 0, "structure": "One Mo lies on a site of W, with 6 Se at 2.53 Å and 6 W at 3.35 Å.", "Bader_charges_e": ["Mo +1.04"], "one_electron_levels_in_the_gap_eV": {"HSE06": [], "r²SCAN+rVV10 with spin–orbit coupling": []}, "nearest_atoms": ["Mo 0.00 0.00 0.00", "Se -1.68 -0.97 1.63", "Se -1.68 -0.97 -1.64", "Se 0.00 1.94 1.64", "Se 0.00 1.94 -1.64", "Se 1.68 -0.97 -1.63", "Se 1.68 -0.97 1.64", "W 1.67 2.90 0.00", "W -1.68 -2.90 0.00", "W -1.67 2.91 0.00", "W -3.35 -0.01 0.00", "W 1.68 -2.90 0.00", "W 3.35 -0.01 0.00"]}], "run_times": ["r²SCAN+rVV10 single point in our DFT code (48 atoms): 22 s on 4 vCPUs (AMD EPYC).", "r²SCAN+rVV10 rough relaxations of the search, up to eight in turn, in our DFT code, 13 runs (48 atoms): 64 to 1,684 s each on 4 vCPUs (AMD EPYC 9755).", "relaxations with a learned potential, and not DFT (48 atoms): 2 s on one shared H100.", "relaxations with the learned potential PET-MAD, and not DFT (48 atoms): 78 s on 16 vCPUs (AMD EPYC).", "r²SCAN+rVV10 single point in our DFT code, 3 runs (108 atoms): 34 to 90 s each on 16 vCPUs (AMD EPYC, AMD EPYC 9755).", "r²SCAN+rVV10 relaxation in our DFT code, 6 runs (108 atoms): 99 to 241 s each on 16 vCPUs (AMD EPYC 9755, Intel Xeon 6975P-C).", "HSE06 single point in our DFT code (108 atoms): 14 s on one H200.", "HSE06 relaxation in our DFT code (108 atoms): 13 s on one H100.", "HSE06 search for a lower electronic state in our DFT code (108 atoms): 52 s on one H100.", "r²SCAN+rVV10 search for a lower electronic state in our DFT code (108 atoms): 662 s on 16 vCPUs (Intel Xeon 6975P-C).", "screened hybrid single point in our DFT code (108 atoms): 32 s on one H200.", "screened hybrid single point with a search for a lower electronic state in our DFT code (108 atoms): 41 s on one H100.", "rev-vdW-DF2 single point in our DFT code (108 atoms): 33 s on 16 vCPUs (AMD EPYC).", "rev-vdW-DF2 relaxation with a search for a lower electronic state in our DFT code (108 atoms): 68 s on 16 vCPUs (Intel Xeon 6975P-C).", "r²SCAN+rVV10 spin–orbit single point in our DFT code (108 atoms): 16 s on one H200.", "r²SCAN+rVV10 spin–orbit single point with a search for a lower electronic state in our DFT code (108 atoms): 19 s on one H100."]}